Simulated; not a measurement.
{"formula": "MnFeSn4", "space_group": "I422", "property": "Mössbauer parameters", "of": {"nucleus": "119Sn"}, "method": {"name": "r²SCAN", "program": "dft", "known_error": "In our tests its isomer shifts missed 27 measured ones by 0.12 mm/s on average, and its splittings were typically a quarter off, and too large for tin(II)."}, "notes": ["The parameters are for atoms at rest. Velocities are for the γ ray of 23.87 keV. The splitting has the sign of eQVzz, for the excited level's tabulated quadrupole moment Q of −132 mb (Stone, IAEA, INDC(NDS)-0833, 2021).", "The hyperfine field rests on the calculated magnetic order, leaves out its orbital and dipolar parts, and isn't given as a value. At Sb in Pd₂MnSb it was 15% too large (Phys. Rev. C 13, OSTI 7362589).", "The isomer shift is against CaSnO₃ or SnO₂, from the density at the nucleus by a straight line that is fitted to the measured shifts of 27 sites. How well it ranks similar crystals hasn't been tested.", "Spin–orbit coupling is left out, which can move the gradients at and beside Sn. In our tests it moved some heavy elements' by next to nothing, and Bi's in Bi₂Se₃ by over half.", "The gradients are those of the magnetic state, whose order, uneven filling of the orbitals or slight distortion can give a site a gradient or an asymmetry that the structure's symmetry forbids.", "A range runs over a site's atoms, which the magnetic state makes differ.", "The remaining notes are on the crystal's structure and ground state.", "r²SCAN puts the magnetic metals Cr, Fe and Co too low in energy beside many of their compounds, so one that has been made can seem unstable, most of all where that element is among its competing phases. r²SCAN puts grey tin, the reference for Sn, about 0.1 eV per atom too far below white tin, the metal (against the real difference in Mehl et al., arXiv:2010.07168). So a metal's formation energy can be about 0.1 eV too high for each Sn atom, as our fit to measured intermetallics also finds, with a wide scatter. That changes its energy above the hull only where elemental Sn is a competing phase.", "r²SCAN can give a metal moments that are too large, or that the real one lacks, and can choose the wrong order."], "caution": "The crystal's structure or ground state is in some doubt; see the notes after the results.", "structure": {"cell": {"a": 6.663, "c": 5.406}, "sites": [["Mn", "2a", 0, 0, 0], ["Fe", "2b", 0, 0, 0.5], ["Sn", "8j", 0.3385, 0.8385, 0.25]], "relaxed_in": "r²SCAN", "starting_structure": "a calculated one from the Materials Project"}, "values": {"sites": {"Sn": {"isomer_shift_mm_per_s": {"from": 2.19, "to": 2.26}, "quadrupole_splitting_mm_per_s": {"from": 0.98, "to": 1.15}, "Vzz_1e21_V_per_m2": {"from": -13.7, "to": -11.8}, "asymmetry": {"from": 0.04, "to": 0.2}, "contact_hyperfine_field_T": null}}}, "ground_state": {"method": "r²SCAN", "program": "dft", "energy_above_hull_meV_per_atom": 88, "magnetic_order": "antiferromagnetic"}, "notes_on_the_results": {"notes": ["At Sn the calculation gives a contact hyperfine field of size 0.0 to 29.8 T.", "By Löwdin's projections, Sn's valence shell holds 1.57 s and 2.67 p electrons, of which the p orbital along the axis of Vzz holds 1.03 electrons, and the two across it 0.82 each on average. These counts move charge from anions to cations, so they compare only between sites with like neighbours, and to about 0.03 electron. In our tests such counts followed large changes of a gradient, but not always those of about 10%. In a few test crystals an s electron was worth about +3.6 mm/s of shift, and a p electron −0.4.", "The remaining notes are on the crystal's structure and ground state.", "In its magnetic order, a distortion strains the crystal by up to 0.2% and shifts atoms by up to 0.01 Å, which is averaged out in the structure that is given."]}, "run_times": {"this_property": ["r²SCAN single point with electric field gradients, 2 runs (12 atoms, spin-polarised): 42 s (384 k-points) and 71 s (768 k-points) on 16 vCPUs (AMD EPYC).", "r²SCAN single point (12 atoms, 384 k-points, spin-polarised): 47 s on 16 vCPUs (AMD EPYC).", "Together these used 43 vCPU-minutes."]}}